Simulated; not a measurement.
{"formula": "YAu2In2", "space_group": "Pmmn", "property": "Mössbauer parameters", "of": {"nucleus": "197Au"}, "method": {"name": "r²SCAN", "program": "dft", "known_error": "Those of linear gold(I) were 11 to 38% too small, and those of square-planar gold(III) up to 1.9 mm/s off, most of all where the measured one is near zero."}, "notes": ["Spin–orbit coupling is left out, which can move the gradients at and beside Au and In. In our tests it moved some heavy elements' by next to nothing, and Bi's in Bi₂Se₃ by over half.", "The line was fitted to shifts from −1.47 to +2.45 mm/s, so one outside that range may be further off."], "structure": {"origin_choice": 2, "cell": {"a": 4.871, "b": 4.878, "c": 9.807}, "sites": [["Y", "2a", 0.25, 0.25, 0.1781], ["Au", "2b", 0.25, 0.75, 0.0166], ["Au", "2b", 0.25, 0.75, 0.653], ["In", "2a", 0.25, 0.25, 0.5117], ["In", "2a", 0.25, 0.25, 0.8301]], "relaxed_in": "r²SCAN", "starting_structure": "a calculated one from the Alexandria database"}, "values": {"sites": {"Au1": {"isomer_shift_mm_per_s": null, "quadrupole_splitting_mm_per_s": 1.5, "Vzz_1e21_V_per_m2": 13.6, "asymmetry": 0.51, "Vzz_axis": "along b"}, "Au2": {"isomer_shift_mm_per_s": null, "quadrupole_splitting_mm_per_s": -1.06, "Vzz_1e21_V_per_m2": -9.71, "asymmetry": 0.43, "Vzz_axis": "along b"}}}, "ground_state": {"method": "r²SCAN", "program": "dft", "energy_above_hull_meV_per_atom": 34, "magnetic_order": "none"}, "notes_on_the_results": {"notes": ["The parameters are for atoms at rest. Velocities are for the γ ray of 77.3 keV. The splitting has the sign of eQVzz, for the ground level's tabulated quadrupole moment Q of +547 mb (Stone, IAEA, INDC(NDS)-0833, 2021). A site's number counts its element's sites in the structure's order.", "At Au1 the isomer shift comes out as +4.82 mm/s.", "At Au2 the isomer shift comes out as +4.62 mm/s.", "By Löwdin's projections in the DFT code, Au1's d orbitals hold 9.61 electrons, and dxy + dx²−y² − (dxz + dyz)/2 − dz² is 0.00, with z along the axis of Vzz; Au2's d orbitals hold 9.60 electrons, and dxy + dx²−y² − (dxz + dyz)/2 − dz² is +0.02, with z along the axis of Vzz. These counts move charge from anions to cations, so they compare only between sites with like neighbours, and to about 0.03 electron. A positive imbalance makes Vzz more positive, but uneven p orbitals, which aren't counted, often outweigh it.", "The isomer shift is against a source in Pt, from the density at the nucleus by a straight line that is fitted to the measured shifts of 12 sites. It misses those by nearly a fifth of their range, so the shift isn't given as a value."]}, "run_times": {"this_property": ["r²SCAN single point with electric field gradients (10 atoms, 1,690 k-points): 2.5 min on 4 vCPUs (Intel Xeon).", "r²SCAN single point with electric field gradients on a coarser k-mesh as a check (10 atoms, 800 k-points): 70 s on 4 vCPUs (Intel Xeon).", "r²SCAN single point (10 atoms, 392 k-points): 24 s on 4 vCPUs (AMD EPYC).", "Together these used 16 vCPU-minutes."]}}